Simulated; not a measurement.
{"formula": "Nd3Au3Sb4", "space_group": "I-43d", "property": "band gap under pressure", "method": {"name": "r²SCAN+rVV10, from cells of slightly less and more volume with the shape and atoms relaxed, at 0 K", "program": "our DFT code", "known_error": "In our tests of r²SCAN on nine mostly stiff crystals without moments, the gap's dE/d ln V was on average 1.0 eV from the measured one and its dE/dP 7 meV per GPa, though a soft crystal's error per GPa can be many times that; none of those tests used our PAW files with 4f in the core."}, "notes": ["With 4f held in the core, the band edges are those of the other electrons, and the real crystal may have a 4f level between them.", "The slopes leave out spin–orbit coupling, which can change them.", "The remaining notes are on the crystal's structure and ground state.", "Nd is calculated as trivalent, with its 4f electrons held in the core, so their moment and levels are left out. Its PAW file is pslibrary's, regenerated with an added f projector that was set by agreement with VASP.", "Without spin–orbit coupling, a narrow gap in r²SCAN+rVV10 of a compound of Sb, Te, Hg or Tl can be too wide as well as too narrow.", "With spin–orbit coupling a gap in r²SCAN+rVV10 is usually too narrow, so it needn't be nearer the real one than the gap without.", "The ground state's values with spin–orbit coupling are our DFT code's without it, plus the changes that VASP finds in r²SCAN, since our DFT code can't add it with our PAW files that hold 4f electrons in the core."], "caution": "Some of these results are doubtful; see the notes after them.", "values": {"gap_slope_with_pressure_meV_per_GPa": -2.6, "gap_slope_with_log_volume_eV": 0.23, "least_direct_gap_slope_with_log_volume_eV": -1.44, "hydrostatic_bulk_modulus_GPa": 87.0}, "structure": {"cell": {"a": 10.028}, "sites": [["Nd", "12a", 0.375, 0, 0.25], ["Au", "12b", 0.875, 0, 0.25], ["Sb", "16c", 0.0857, 0.0857, 0.0857]], "relaxed_in": "r²SCAN+rVV10", "starting_structure": "a calculated one from the Open Quantum Materials Database"}, "ground_state": {"method": "r²SCAN+rVV10", "program": "our DFT code", "energy_above_hull_meV_per_atom": 0, "band_gap_eV": 0.71, "band_gap_with_spin_orbit_eV": 0.57, "magnetic_order_without_4f_moments": "none"}, "notes_on_the_results": {"notes": ["With 2% less and more volume (steps of 0.02 in ln V), and the shape and atoms relaxed, the pressure changes by +1.82 and −1.66 GPa, which is a bulk modulus of 87.0 GPa.", "The r²SCAN+rVV10 gap changes by −8 meV when squeezed and by +1 meV when stretched, so dE/d ln V is 0.23 eV and dE/dP is −2.6 meV per GPa. The two sides differ, so that slope is rough.", "The least direct gap changes by +29 meV when squeezed and by −28 meV when stretched, so its dE/d ln V is −1.44 eV and its dE/dP is 16.5 meV per GPa.", "A slope of under 1 eV in the volume is within the method's error, so even its sign is unsure.", "The remaining notes are on the crystal's structure and ground state.", "The ground state's band edges weren't searched for again with spin–orbit coupling, so its gap with that may be too wide."]}, "run_times": {"this_property": ["Our DFT code, r²SCAN+rVV10 relaxation in a fixed cell, 3 runs (20 atoms, 5×5×5 k-mesh): from 23 s (1 step) to 41 s (3 steps) on 16 vCPUs (AMD EPYC), summing to 98 s.", "Our DFT code, r²SCAN+rVV10 single point with band energies, 3 runs (20 atoms, 4×4×4 k-mesh, bands at 9 k-points): 13 to 16 s each on 16 vCPUs (AMD EPYC), summing to 44 s.", "Together these used 38 vCPU-minutes."]}}